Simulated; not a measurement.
{"material": "amorphous SiO₂/largely crystalline HfO₂ with an oxide layer of 50% Ge and 50% La", "family": "dipole layers between amorphous silica and largely crystalline hafnia", "design": {"dopant": "Ge", "codopant": "La", "share": 50}, "added_cations_1e14_per_cm2": {"Ge": 3.63, "La": 3.63}, "method": "Learned potentials made this structure. NEP89 quenched the two films, and PET-MAD relaxed them, and then, with every mass set to 25 u, melted the middle of the stack at 5000 K, held it at 3200 K for 4.5 ps, cooled it to 1400 K in 9 ps and then to 100 K, and relaxed it. r²SCAN at 500 eV (PAW, Γ point, dipole correction) then relaxed it for up to 12 steps, towards 0.12 eV/Å. Atoms tagged 0 stayed where the potentials put them, and those tagged 2 moved as one body. The undoped stacks' and crystalline oxides' values were calculated beforehand in the DFT code, with the same PAW files. A threshold shift is the vacuum step of a blank, which is the same stack with a layer of HfO₂, less this stack's.", "check_against_measurements": "This method missed its check: for six elements, differences between mean shifts were 0.32 V off, where 0.25 was allowed and predicting no change gives 0.44. That supports a large change's direction, and not its size. The other quantities are unchecked. No measured shift was compared for Ge.", "limits": "There is no silicon channel, gate metal or fixed charge, and the layer was put at the interface by hand. The potentials have no explicit long-range electrostatics. PET-MAD's energies favour large dipoles more than r²SCAN's do, so it probably exaggerates differences between layers. The slab's free faces can set its gap. The melt's height is fixed by an assumed volume for each oxide, which the added thickness mostly repeats.", "note": "This is one small glass. Its step scatters from glass to glass by 0.6 to 1.2 V, depending on the layer, so only the mean of many is a prediction. A state's shares are as the DFT code divides it among the atoms, and another division would give other shares.", "zero_of_the_shifts": "The blank only adds HfO₂ to HfO₂, which should shift nothing, yet its vacuum step lies 0.26 ± 0.05 V from that of the stack with no layer, for an unknown cause. So the zero of these shifts is unsure by about that much, and those from the blank were mostly more negative than the measured ones.", "threshold_shift_of_all_cells_V": {"mean": -0.325, "standard_error": 0.071, "cells": 128, "mean_from_the_stack_with_no_layer": -0.06}, "r2SCAN": {"vacuum_step_hafnia_less_silica_eV": -1.27, "slab_gap_eV": 3.575, "highest_filled_state_shares": {"O": 0.88, "Si": 0.02, "Hf": 0.01, "La": 0.1, "Ge": 0.0}, "lowest_empty_state_shares": {"O": 0.57, "Si": 0.08, "Hf": 0.01, "La": 0.04, "Ge": 0.3}, "threshold_shift_V": -0.41, "largest_force_left_eV_per_angstrom": 0.104, "dopants": {"Ge": {"effective_coordination_number": 4.18, "oxygen_bond_angstrom": 1.784, "share_of_its_oxygens_on_Si": 0.38, "share_of_its_oxygens_on_Hf": 0.5}, "La": {"effective_coordination_number": 4.5, "oxygen_bond_angstrom": 2.372, "share_of_its_oxygens_on_Si": 0.47, "share_of_its_oxygens_on_Hf": 0.42}}, "Si_O_Si_bridges": 41, "oxygens_on_one_Si": 14, "O_O_bonds": 0}, "structure_from_the_learned_potentials": {"cell_angstrom": [10.5, 10.5, 29.0], "elements": "O O Si O O Si O Si Si O O O Si O O O O O O O O O O Si O O O O O Si Si O Si Si O O O O Si O O O O Si Si O Si Si Si O O Si Si O Si O O O Si O O O Si O Si O O Si O O O Si O O Hf O O O Hf O Hf O O O O O O Hf O O Hf O O O O O Hf O Hf O Hf O Hf O Hf Hf O Hf Hf Hf O Hf O O Hf O O Hf O Hf O Hf O O O O O O O O Hf Hf O Hf O O O O Hf O Hf O O O O O O O La Ge O O O La O Ge La O La O O Ge O O O Ge", "tags": "1011100100000111101111000110011001011110001000101000001011010010000110101212212112111221121111211222112222122221212121221122122111121112222112121111111111111111111111", "positions_angstrom": [[6.838, 7.961, 11.405], [4.267, 9.809, 8.613], [3.112, 1.988, 11.131], [3.062, 2.045, 18.081], [1.672, 2.484, 11.575], [1.011, 0.326, 6.565], [6.202, 9.382, 6.692], [6.985, 4.938, 13.854], [4.406, 6.244, 7.034], [1.91, 1.123, 5.464], [3.037, 5.492, 7.425], [6.726, 3.792, 5.004], [10.164, 8.204, 6.453], [1.183, 6.572, 9.793], [6.657, 10.41, 12.309], [3.537, 0.707, 12.117], [9.116, 4.008, 10.816], [7.624, 4.59, 7.423], [2.496, 9.47, 10.426], [0.418, 5.472, 14.525], [4.349, 3.027, 11.393], [3.069, 1.38, 9.635], [8.337, 10.475, 7.683], [10.288, 6.881, 8.994], [7.386, 8.302, 8.731], [1.916, 4.157, 9.267], [8.507, 9.752, 10.517], [5.408, 3.419, 7.286], [9.9, 5.67, 7.988], [3.079, 9.636, 11.947], [6.084, 8.855, 12.598], [10.489, 1.35, 7.271], [3.357, 1.663, 5.991], [1.782, 5.242, 10.542], [8.288, 2.269, 6.351], [0.682, 5.135, 11.867], [3.234, 5.358, 11.334], [3.654, 3.926, 13.7], [7.941, 8.239, 10.238], [9.252, 4.658, 5.501], [2.946, 2.609, 7.272], [0.332, 9.541, 5.84], [4.447, 8.826, 12.307], [2.288, 4.052, 7.6], [7.985, 3.82, 6.032], [8.599, 2.178, 8.987], [8.043, 3.057, 10.199], [4.647, 9.438, 7.071], [2.852, 10.369, 9.11], [0.233, 6.815, 5.818], [1.908, 10.267, 7.79], [6.268, 4.406, 8.276], [8.918, 1.454, 7.589], [4.84, 5.424, 5.668], [0.416, 4.17, 15.555], [10.433, 8.205, 8.067], [1.797, 9.325, 12.895], [6.631, 3.755, 9.716], [7.622, 9.087, 7.346], [9.149, 7.153, 10.144], [4.16, 0.255, 6.218], [5.475, 5.844, 8.243], [8.123, 0.254, 11.712], [4.175, 7.852, 6.824], [10.364, 5.351, 6.456], [8.543, 8.26, 6.293], [1.026, 4.237, 6.599], [4.238, 4.434, 12.316], [7.055, 3.481, 14.578], [4.233, 2.712, 5.074], [7.981, 1.846, 11.392], [5.255, 3.833, 5.69], [9.645, 4.267, 16.539], [6.647, 0.757, 23.935], [6.863, 2.6, 19.931], [6.65, 4.257, 23.945], [1.396, 0.755, 23.936], [7.981, 7.594, 19.833], [2.691, 9.498, 23.567], [10.427, 9.579, 15.009], [9.473, 7.892, 18.566], [9.417, 2.505, 22.176], [0.111, 9.578, 18.346], [0.359, 2.772, 14.725], [1.814, 4.12, 16.42], [9.088, 7.757, 23.988], [6.695, 6.004, 21.984], [3.389, 4.138, 17.553], [5.547, 4.294, 20.275], [6.692, 9.507, 21.978], [1.626, 5.975, 19.803], [3.111, 6.14, 18.126], [0.251, 7.818, 20.29], [5.47, 7.746, 20.268], [6.696, 2.513, 21.982], [2.689, 4.158, 19.543], [9.524, 4.2, 18.573], [1.444, 6.001, 21.984], [2.694, 2.501, 23.569], [6.648, 7.758, 23.937], [6.769, 9.543, 19.832], [2.695, 9.243, 18.11], [7.943, 9.504, 23.562], [4.164, 9.5, 22.176], [0.03, 0.755, 22.462], [7.944, 2.503, 23.566], [0.258, 2.442, 18.407], [7.944, 6.004, 23.569], [2.692, 5.999, 23.571], [0.029, 7.754, 22.463], [3.837, 7.751, 23.994], [6.725, 5.906, 19.811], [3.842, 4.249, 23.996], [8.5, 5.249, 13.201], [5.278, 7.751, 22.466], [0.31, 0.724, 20.31], [4.166, 6.001, 22.183], [6.787, 2.843, 16.592], [1.395, 7.751, 23.939], [0.032, 4.254, 22.466], [0.32, 4.23, 20.306], [9.353, 0.788, 18.631], [9.088, 0.751, 23.987], [9.415, 9.505, 22.17], [2.768, 7.701, 20.164], [3.836, 0.746, 23.989], [1.446, 2.511, 21.982], [9.951, 7.711, 12.829], [8.136, 2.587, 18.257], [3.061, 0.927, 15.127], [1.598, 9.459, 19.823], [5.283, 4.253, 22.47], [5.658, 2.109, 18.349], [1.667, 2.408, 19.859], [7.952, 0.789, 20.127], [4.168, 2.504, 22.182], [1.442, 9.502, 21.98], [9.092, 4.252, 23.989], [5.278, 0.751, 22.464], [5.16, 9.824, 18.503], [4.065, 7.902, 18.622], [1.399, 4.254, 23.944], [5.83, 6.969, 17.808], [9.416, 6.004, 22.18], [6.413, 1.144, 15.782], [5.48, 0.844, 20.407], [8.478, 7.486, 16.735], [5.035, 3.81, 16.506], [10.205, 2.808, 12.482], [10.116, 5.993, 13.063], [0.017, 6.073, 18.471], [2.896, 0.653, 20.049], [9.292, 0.866, 16.64], [4.662, 1.886, 14.162], [8.056, 9.6, 18.256], [7.102, 6.397, 16.703], [1.236, 0.874, 16.209], [5.801, 4.985, 12.668], [7.955, 9.779, 15.711], [8.109, 4.376, 20.106], [7.506, 5.104, 17.854], [4.342, 0.926, 18.918], [6.682, 6.004, 15.068], [9.463, 0.122, 12.718], [6.547, 8.625, 14.093], [0.107, 9.258, 13.351]]}, "structure_after_r2SCAN": {"cell_angstrom": [10.5, 10.5, 29.0], "elements": "O O Si O O Si O Si Si O O O Si O O O O O O O O O O Si O O O O O Si Si O Si Si O O O O Si O O O O Si Si O Si Si Si O O Si Si O Si O O O Si O O O Si O Si O O Si O O O Si O O Hf O O O Hf O Hf O O O O O O Hf O O Hf O O O O O Hf O Hf O Hf O Hf O Hf Hf O Hf Hf Hf O Hf O O Hf O O Hf O Hf O Hf O O O O O O O O Hf Hf O Hf O O O O Hf O Hf O O O O O O O La Ge O O O La O Ge La O La O O Ge O O O Ge", "tags": "1011100100000111101111000110011001011110001000101000001011010010000110101212212112111221121111211222112222122221212121221122122111121112222112121111111111111111111111", "positions_angstrom": [[6.797, 7.937, 11.357], [4.267, 9.809, 8.613], [3.097, 1.986, 11.088], [2.833, 2.199, 17.877], [1.656, 2.478, 11.512], [1.011, 0.326, 6.565], [6.202, 9.382, 6.692], [6.86, 5.036, 13.666], [4.406, 6.244, 7.034], [1.91, 1.123, 5.464], [3.037, 5.492, 7.425], [6.726, 3.792, 5.004], [10.164, 8.204, 6.453], [1.205, 6.614, 9.735], [6.616, 10.375, 12.232], [3.5, 0.701, 12.071], [9.045, 4.008, 10.825], [7.624, 4.59, 7.423], [2.42, 9.501, 10.389], [0.271, 5.494, 14.347], [4.298, 3.045, 11.388], [3.099, 1.393, 9.591], [8.337, 10.475, 7.683], [10.288, 6.881, 8.994], [7.386, 8.302, 8.731], [1.869, 4.15, 9.234], [8.523, 9.721, 10.506], [5.408, 3.419, 7.286], [9.9, 5.67, 7.988], [3.013, 9.64, 11.906], [6.002, 8.839, 12.51], [10.489, 1.35, 7.271], [3.357, 1.663, 5.991], [1.741, 5.262, 10.473], [8.288, 2.269, 6.351], [0.628, 5.154, 11.747], [3.202, 5.411, 11.2], [3.537, 4.11, 13.601], [7.939, 8.216, 10.231], [9.252, 4.658, 5.501], [2.946, 2.609, 7.272], [0.332, 9.541, 5.84], [4.376, 8.804, 12.201], [2.288, 4.052, 7.6], [7.985, 3.82, 6.032], [8.599, 2.178, 8.987], [8.001, 3.039, 10.192], [4.647, 9.438, 7.071], [2.851, 10.38, 9.095], [0.233, 6.815, 5.818], [1.908, 10.267, 7.79], [6.268, 4.406, 8.276], [8.918, 1.454, 7.589], [4.84, 5.424, 5.668], [0.241, 4.235, 15.413], [10.433, 8.205, 8.067], [1.738, 9.324, 12.859], [6.594, 3.725, 9.702], [7.622, 9.087, 7.346], [9.135, 7.115, 10.134], [4.16, 0.255, 6.218], [5.475, 5.844, 8.243], [8.087, 0.235, 11.67], [4.175, 7.852, 6.824], [10.364, 5.351, 6.456], [8.543, 8.26, 6.293], [1.026, 4.237, 6.599], [4.164, 4.514, 12.207], [6.934, 3.588, 14.396], [4.233, 2.712, 5.074], [7.934, 1.819, 11.357], [5.255, 3.833, 5.69], [9.42, 4.368, 16.327], [6.328, 0.897, 23.688], [6.588, 2.742, 19.702], [6.332, 4.396, 23.698], [1.077, 0.895, 23.689], [7.683, 7.72, 19.581], [2.373, 9.637, 23.32], [10.302, 9.512, 14.96], [9.198, 8.021, 18.34], [9.098, 2.645, 21.929], [-0.16, 9.705, 18.116], [0.226, 2.807, 14.647], [1.611, 4.276, 16.301], [8.77, 7.897, 23.741], [6.376, 6.143, 21.736], [3.203, 4.283, 17.379], [5.243, 4.429, 20.005], [6.373, 9.647, 21.731], [1.35, 6.108, 19.564], [2.847, 6.268, 17.928], [-0.048, 7.956, 20.054], [5.165, 7.891, 20.017], [6.378, 2.653, 21.734], [2.42, 4.294, 19.35], [9.272, 4.327, 18.345], [1.125, 6.141, 21.736], [2.375, 2.641, 23.322], [6.329, 7.898, 23.69], [6.481, 9.67, 19.591], [2.404, 9.389, 17.859], [7.625, 9.643, 23.315], [3.845, 9.639, 21.929], [-0.289, 0.895, 22.215], [7.626, 2.643, 23.319], [0.007, 2.566, 18.192], [7.626, 6.144, 23.321], [2.374, 6.138, 23.324], [-0.29, 7.894, 22.215], [3.518, 7.891, 23.746], [6.435, 6.032, 19.56], [3.523, 4.389, 23.748], [8.351, 5.408, 13.045], [4.959, 7.891, 22.218], [0.013, 0.856, 20.076], [3.848, 6.141, 21.936], [6.616, 2.987, 16.382], [1.077, 7.89, 23.691], [-0.286, 4.394, 22.219], [0.04, 4.371, 20.066], [9.074, 0.922, 18.429], [8.77, 0.891, 23.74], [9.097, 9.645, 21.923], [2.475, 7.853, 19.92], [3.518, 0.886, 23.742], [1.128, 2.651, 21.735], [9.885, 7.752, 12.68], [7.905, 2.71, 18.06], [2.812, 0.96, 14.968], [1.311, 9.592, 19.592], [4.964, 4.393, 22.223], [5.426, 2.221, 18.117], [1.401, 2.55, 19.635], [7.651, 0.921, 19.903], [3.85, 2.643, 21.935], [1.124, 9.642, 21.732], [8.773, 4.392, 23.742], [4.959, 0.891, 22.216], [4.883, 9.956, 18.256], [3.775, 8.038, 18.374], [1.081, 4.394, 23.697], [5.54, 7.052, 17.579], [9.098, 6.144, 21.932], [6.223, 1.275, 15.591], [5.177, 0.982, 20.169], [8.19, 7.59, 16.538], [4.817, 3.885, 16.28], [10.194, 2.781, 12.42], [10.0, 6.022, 12.878], [-0.254, 6.21, 18.238], [2.607, 0.773, 19.802], [9.076, 1.001, 16.43], [4.419, 2.022, 14.115], [7.793, 9.737, 18.039], [6.822, 6.502, 16.473], [1.059, 0.784, 16.145], [5.713, 5.071, 12.469], [7.753, 9.908, 15.508], [7.822, 4.521, 19.872], [7.228, 5.186, 17.599], [4.082, 1.062, 18.679], [6.422, 6.074, 14.852], [9.401, 0.128, 12.705], [6.399, 8.615, 14.018], [0.044, 9.249, 13.302]]}, "run_times": ["melt and quench of 2 cells with the learned potential PET-MAD, 64 runs (166 atoms): 2,904 to 7,029 s each on 4 vCPUs (AMD EPYC, Intel Xeon).", "r²SCAN relaxation, 128 runs (166 atoms): 100 to 1,535 s each on 16 vCPUs (AMD EPYC, Intel Xeon).", "HSE06 single point, 4 runs (166 atoms): 404 to 807 s each on 16 vCPUs (AMD EPYC, Intel Xeon)."]}